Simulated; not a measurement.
{"material": "amorphous SiO₂/largely crystalline HfO₂ with an oxide layer of 50% Sc and 50% V", "family": "dipole layers between amorphous silica and largely crystalline hafnia", "design": {"dopant": "Sc", "codopant": "V", "share": 50}, "added_cations_1e14_per_cm2": {"Sc": 3.63, "V": 3.63}, "method": "Learned potentials made this structure. NEP89 quenched the two films, and PET-MAD relaxed them, and then, with every mass set to 25 u, melted the middle of the stack at 5000 K, held it at 3200 K for 4.5 ps, cooled it to 1400 K in 9 ps and then to 100 K, and relaxed it. r²SCAN at 500 eV (PAW, Γ point, dipole correction) then relaxed it for up to 12 steps, towards 0.12 eV/Å. Atoms tagged 0 stayed where the potentials put them, and those tagged 2 moved as one body. The undoped stacks' and crystalline oxides' values were calculated beforehand in the DFT code, with the same PAW files. A threshold shift is the vacuum step of a blank, which is the same stack with a layer of HfO₂, less this stack's.", "check_against_measurements": "This method missed its check: for six elements, differences between mean shifts were 0.32 V off, where 0.25 was allowed and predicting no change gives 0.44. That supports a large change's direction, and not its size. The other quantities are unchecked. Measured with Sc alone, in other stacks: −0.05 V for a whole film of its oxide, with fixed charge taken out (Adachi et al., ECS Transactions 11(4), 157, 2007). No measured shift was compared for V.", "limits": "There is no silicon channel, gate metal or fixed charge, and the layer was put at the interface by hand. The potentials have no explicit long-range electrostatics. PET-MAD's energies favour large dipoles more than r²SCAN's do, so it probably exaggerates differences between layers. The slab's free faces can set its gap. The melt's height is fixed by an assumed volume for each oxide, which the added thickness mostly repeats.", "note": "This is one small glass. Its step scatters from glass to glass by 0.6 to 1.2 V, depending on the layer, so only the mean of many is a prediction. A state's shares are as the DFT code divides it among the atoms, and another division would give other shares.", "zero_of_the_shifts": "The blank only adds HfO₂ to HfO₂, which should shift nothing, yet its vacuum step lies 0.26 ± 0.05 V from that of the stack with no layer, for an unknown cause. So the zero of these shifts is unsure by about that much, and those from the blank were mostly more negative than the measured ones. This layer's mean shift is negative from the blank and positive from the stack with no layer, so the calculation doesn't show which way it moves a threshold.", "threshold_shift_of_all_cells_V": {"mean": -0.174, "standard_error": 0.071, "cells": 126, "mean_from_the_stack_with_no_layer": 0.092}, "r2SCAN": {"vacuum_step_hafnia_less_silica_eV": -0.366, "slab_gap_eV": 1.821, "highest_filled_state_shares": {"O": 0.94, "Si": 0.01, "Hf": 0.03, "Sc": 0.01, "V": 0.01}, "lowest_empty_state_shares": {"O": 0.22, "Si": 0.0, "Hf": 0.03, "Sc": 0.0, "V": 0.75}, "threshold_shift_V": -0.804, "largest_force_left_eV_per_angstrom": 0.11, "dopants": {"Sc": {"effective_coordination_number": 4.71, "oxygen_bond_angstrom": 2.053, "share_of_its_oxygens_on_Si": 0.59, "share_of_its_oxygens_on_Hf": 0.12}, "V": {"effective_coordination_number": 4.3, "oxygen_bond_angstrom": 1.76, "share_of_its_oxygens_on_Si": 0.16, "share_of_its_oxygens_on_Hf": 0.63}}, "Si_O_Si_bridges": 40, "oxygens_on_one_Si": 15, "O_O_bonds": 0}, "structure_from_the_learned_potentials": {"cell_angstrom": [10.5, 10.5, 29.0], "elements": "O O O O O Si Si O O O O O O O Si O O Si O O O Si Si Si Si O O Si O O O Si O Si O O O O O O O Si O O O Si O Si O O Si Si O O Si O Si O O Si Si O O O Si O Si O O Si O Si Hf Hf Hf Hf Hf O O O O Hf O O Hf O Hf Hf Hf O O O O Hf O Hf O O O O O O O O O O O O O O O Hf Hf O Hf O Hf O O O Hf O Hf O O O O Hf O Hf O Hf Hf Hf O O O O O O O O O Hf O Sc O O O O O O V Sc V O O Sc V O V O O O Sc O O O", "tags": "111011110011111000011110100010110000011011011000010000010010110001100001212121212122212122111222111222212211211212212212111122111111212212212211111111111111111111111111", "positions_angstrom": [[3.458, 8.488, 12.781], [2.201, 7.846, 10.501], [2.467, 4.757, 9.794], [6.349, 4.383, 5.65], [6.753, 9.108, 8.945], [3.309, 7.366, 11.712], [2.241, 4.578, 11.401], [5.376, 6.872, 15.708], [3.03, 7.819, 6.003], [0.044, 4.913, 8.381], [4.585, 10.291, 17.853], [10.082, 2.122, 14.622], [7.376, 0.23, 10.904], [6.488, 5.717, 11.926], [3.52, 1.819, 11.239], [4.617, 9.996, 6.171], [5.6, 1.878, 5.657], [1.66, 4.864, 8.437], [2.139, 3.711, 7.405], [2.756, 5.908, 12.168], [7.079, 8.137, 11.344], [6.52, 1.533, 11.446], [2.394, 8.338, 9.038], [7.954, 4.515, 5.915], [6.18, 6.836, 10.859], [3.749, 8.804, 8.352], [10.024, 2.492, 7.336], [2.183, 3.877, 5.784], [6.249, 2.522, 10.132], [4.959, 3.397, 7.73], [0.649, 4.462, 11.522], [5.918, 5.365, 15.896], [3.728, 3.622, 5.354], [8.817, 10.15, 6.051], [9.662, 0.844, 5.319], [1.021, 2.878, 5.189], [1.15, 9.013, 8.349], [0.642, 0.369, 16.41], [6.567, 6.512, 9.296], [2.187, 6.271, 7.842], [10.19, 2.068, 11.948], [1.34, 9.753, 15.437], [5.723, 0.973, 8.129], [9.107, 8.701, 9.784], [2.481, 0.718, 11.722], [6.803, 7.678, 8.202], [1.872, 5.429, 5.376], [10.202, 9.527, 8.833], [5.679, 7.827, 7.033], [1.701, 10.298, 13.974], [5.149, 3.364, 6.102], [10.038, 2.383, 5.708], [9.385, 9.998, 7.552], [8.171, 4.303, 7.53], [5.798, 0.552, 6.547], [3.762, 1.981, 9.634], [9.48, 3.697, 8.278], [8.848, 3.365, 5.169], [0.181, 0.055, 9.995], [4.233, 8.568, 6.838], [7.642, 9.258, 10.307], [9.243, 3.421, 9.886], [7.244, 10.468, 6.168], [8.555, 5.945, 5.398], [9.135, 7.288, 6.118], [1.07, 3.034, 16.764], [5.192, 2.282, 8.914], [8.223, 7.359, 7.476], [0.26, 7.228, 6.295], [1.817, 6.752, 6.331], [8.934, 8.699, 5.316], [9.796, 3.532, 11.481], [0.946, 1.314, 23.395], [5.095, 4.812, 19.68], [3.541, 3.065, 22.31], [5.22, 8.452, 19.664], [8.789, 6.564, 22.287], [3.826, 3.078, 20.068], [2.424, 4.813, 22.015], [6.886, 1.279, 18.065], [7.669, 4.815, 22.002], [4.849, 8.701, 16.384], [4.912, 3.069, 23.784], [7.354, 10.059, 23.82], [6.206, 1.313, 23.406], [9.1, 10.036, 20.047], [3.542, 6.566, 22.308], [8.047, 2.968, 18.347], [8.787, 10.064, 22.286], [2.098, 3.062, 23.831], [7.126, 4.901, 14.834], [1.354, 5.21, 18.246], [3.793, 9.988, 20.151], [6.206, 4.814, 23.404], [10.156, 3.064, 23.762], [0.95, 4.812, 23.397], [1.438, 7.962, 18.303], [6.42, 10.084, 19.808], [9.494, 1.333, 18.168], [4.951, 1.321, 21.825], [4.951, 8.315, 21.823], [7.355, 6.565, 23.818], [2.096, 6.565, 23.824], [1.107, 9.914, 19.865], [7.67, 8.314, 21.999], [10.198, 1.318, 21.805], [6.51, 5.22, 17.441], [1.085, 3.188, 19.809], [10.199, 8.318, 21.807], [3.689, 5.083, 18.282], [4.306, 2.395, 17.543], [6.208, 8.312, 23.402], [10.403, 8.28, 19.727], [7.354, 3.066, 23.82], [0.95, 8.316, 23.395], [3.697, 6.542, 20.237], [3.539, 10.068, 22.307], [4.91, 10.068, 23.779], [6.336, 3.241, 19.483], [2.095, 10.065, 23.828], [5.203, 1.265, 19.275], [9.045, 6.579, 20.175], [2.509, 3.293, 18.313], [3.775, 1.751, 14.729], [10.157, 6.566, 23.761], [4.91, 6.566, 23.784], [8.321, 9.874, 16.119], [7.773, 6.607, 18.457], [9.1, 3.058, 20.125], [2.602, 9.808, 18.381], [8.706, 2.917, 16.414], [10.383, 4.849, 19.734], [8.787, 3.065, 22.287], [0.25, 1.273, 19.756], [2.423, 1.317, 22.012], [10.198, 4.813, 21.809], [6.525, 8.375, 17.863], [2.425, 8.318, 22.014], [4.949, 4.819, 21.824], [9.442, 9.964, 13.44], [10.154, 10.07, 23.761], [7.67, 1.314, 22.009], [9.069, 8.183, 18.195], [7.939, 10.026, 18.25], [4.609, 7.187, 10.769], [0.452, 0.348, 12.004], [4.693, 4.31, 15.593], [6.289, 6.574, 19.811], [8.353, 7.584, 14.301], [8.947, 4.908, 18.295], [6.35, 2.198, 15.418], [3.82, 7.893, 18.232], [10.321, 2.005, 16.248], [8.043, 2.901, 14.343], [9.103, 9.035, 14.795], [2.076, 1.267, 18.592], [1.158, 6.546, 20.228], [3.699, 10.367, 13.502], [4.776, 2.548, 15.777], [7.22, 2.147, 12.715], [2.399, 6.533, 18.891], [4.926, 1.159, 11.882], [3.117, 3.288, 11.833], [0.221, 8.554, 15.359], [7.852, 5.908, 13.275], [5.038, 9.73, 14.812], [2.683, 9.289, 16.273], [8.884, 4.277, 12.648]]}, "structure_after_r2SCAN": {"cell_angstrom": [10.5, 10.5, 29.0], "elements": "O O O O O Si Si O O O O O O O Si O O Si O O O Si Si Si Si O O Si O O O Si O Si O O O O O O O Si O O O Si O Si O O Si Si O O Si O Si O O Si Si O O O Si O Si O O Si O Si Hf Hf Hf Hf Hf O O O O Hf O O Hf O Hf Hf Hf O O O O Hf O Hf O O O O O O O O O O O O O O O Hf Hf O Hf O Hf O O O Hf O Hf O O O O Hf O Hf O Hf Hf Hf O O O O O O O O O Hf O Sc O O O O O O V Sc V O O Sc V O V O O O Sc O O O", "tags": "111011110011111000011110100010110000011011011000010000010010110001100001212121212122212122111222111222212211211212212212111122111111212212212211111111111111111111111111", "positions_angstrom": [[3.344, 8.295, 12.758], [2.173, 7.702, 10.435], [2.504, 4.704, 9.763], [6.349, 4.383, 5.65], [6.768, 9.068, 8.983], [3.273, 7.218, 11.646], [2.241, 4.455, 11.353], [5.332, 6.615, 15.201], [3.03, 7.819, 6.003], [0.044, 4.913, 8.381], [4.507, 10.064, 17.333], [10.002, 1.434, 14.36], [7.353, 0.118, 10.89], [6.383, 5.513, 11.754], [3.477, 1.69, 11.124], [4.617, 9.996, 6.171], [5.6, 1.878, 5.657], [1.66, 4.864, 8.437], [2.139, 3.711, 7.405], [2.806, 5.748, 12.129], [7.122, 7.95, 11.301], [6.483, 1.429, 11.339], [2.385, 8.285, 9.005], [7.954, 4.515, 5.915], [6.139, 6.721, 10.772], [3.749, 8.804, 8.352], [10.024, 2.492, 7.336], [2.183, 3.877, 5.784], [6.236, 2.485, 10.09], [4.959, 3.397, 7.73], [0.645, 4.425, 11.431], [5.8, 5.118, 15.516], [3.728, 3.622, 5.354], [8.817, 10.15, 6.051], [9.662, 0.844, 5.319], [1.021, 2.878, 5.189], [1.15, 9.013, 8.349], [0.851, -0.095, 16.271], [6.524, 6.453, 9.209], [2.187, 6.271, 7.842], [10.227, 2.03, 11.882], [1.334, 9.415, 15.046], [5.723, 0.973, 8.129], [9.149, 8.647, 9.78], [2.488, 0.513, 11.501], [6.803, 7.678, 8.202], [1.872, 5.429, 5.376], [10.202, 9.527, 8.833], [5.679, 7.827, 7.033], [1.59, 10.166, 13.666], [5.149, 3.364, 6.102], [10.038, 2.383, 5.708], [9.385, 9.998, 7.552], [8.171, 4.303, 7.53], [5.798, 0.552, 6.547], [3.725, 1.962, 9.543], [9.48, 3.697, 8.278], [8.848, 3.365, 5.169], [0.137, 0.1, 9.935], [4.233, 8.568, 6.838], [7.682, 9.15, 10.338], [9.217, 3.383, 9.854], [7.244, 10.468, 6.168], [8.555, 5.945, 5.398], [9.135, 7.288, 6.118], [1.133, 2.619, 16.246], [5.17, 2.276, 8.888], [8.223, 7.359, 7.476], [0.26, 7.228, 6.295], [1.817, 6.752, 6.331], [8.934, 8.699, 5.316], [9.816, 3.472, 11.409], [0.9, 1.056, 22.864], [5.063, 4.569, 19.132], [3.495, 2.806, 21.779], [5.128, 8.193, 19.168], [8.743, 6.306, 21.755], [3.774, 2.873, 19.568], [2.378, 4.555, 21.483], [6.844, 1.008, 17.638], [7.624, 4.557, 21.471], [4.852, 8.463, 15.881], [4.866, 2.81, 23.252], [7.308, 9.801, 23.289], [6.16, 1.055, 22.875], [9.058, 9.773, 19.552], [3.496, 6.308, 21.776], [7.983, 2.686, 17.912], [8.741, 9.806, 21.754], [2.052, 2.804, 23.3], [7.1, 4.657, 14.598], [1.257, 4.947, 17.713], [3.74, 9.746, 19.627], [6.16, 4.556, 22.872], [10.11, 2.806, 23.23], [0.904, 4.554, 22.865], [1.372, 7.697, 17.736], [6.352, 9.8, 19.332], [9.489, 1.024, 17.692], [4.905, 1.062, 21.293], [4.906, 8.056, 21.292], [7.309, 6.306, 23.286], [2.051, 6.307, 23.292], [1.072, 9.644, 19.329], [7.624, 8.056, 21.468], [10.152, 1.06, 21.274], [6.295, 4.987, 17.088], [1.018, 2.958, 19.321], [10.153, 8.06, 21.276], [3.602, 4.862, 17.76], [4.282, 2.186, 17.118], [6.162, 8.054, 22.87], [10.371, 8.025, 19.192], [7.308, 2.807, 23.288], [0.904, 8.057, 22.863], [3.637, 6.301, 19.698], [3.493, 9.809, 21.775], [4.864, 9.809, 23.247], [6.284, 2.985, 19.03], [2.05, 9.807, 23.296], [5.124, 0.986, 18.826], [9.001, 6.34, 19.65], [2.446, 3.07, 17.858], [3.733, 1.499, 14.395], [10.111, 6.307, 23.23], [4.864, 6.308, 23.252], [8.372, 9.762, 15.694], [7.699, 6.373, 17.987], [9.059, 2.774, 19.611], [2.514, 9.607, 17.783], [8.86, 2.717, 16.058], [10.319, 4.613, 19.197], [8.742, 2.807, 21.756], [0.26, 1.011, 19.292], [2.377, 1.059, 21.48], [10.153, 4.555, 21.278], [6.466, 8.135, 17.362], [2.38, 8.06, 21.482], [4.903, 4.561, 21.292], [9.337, 9.624, 12.951], [10.108, 9.812, 23.229], [7.624, 1.056, 21.477], [9.006, 7.929, 17.687], [7.874, 9.758, 17.815], [4.592, 7.162, 10.716], [0.422, 0.264, 11.932], [4.595, 4.07, 15.144], [6.237, 6.346, 19.35], [8.191, 7.391, 14.146], [8.809, 4.657, 17.822], [6.363, 2.039, 15.169], [3.749, 7.648, 17.725], [10.334, 1.578, 15.957], [8.091, 2.736, 14.132], [9.045, 8.825, 14.404], [2.124, 1.057, 18.241], [1.107, 6.299, 19.688], [3.678, 10.2, 13.272], [4.752, 2.333, 15.404], [7.201, 2.068, 12.568], [2.36, 6.294, 18.353], [4.899, 1.04, 11.738], [3.031, 3.116, 11.781], [0.168, 8.289, 14.895], [7.759, 5.748, 13.084], [5.195, 9.566, 14.394], [2.758, 8.909, 15.671], [8.894, 4.177, 12.57]]}, "run_times": ["melt and quench of 2 cells with the learned potential PET-MAD, 64 runs (168 atoms): 1,994 to 5,073 s each on 4 vCPUs (AMD EPYC, Intel Xeon).", "r²SCAN relaxation, 128 runs (168 atoms): 128 to 999 s each on 16 vCPUs (AMD EPYC, Intel Xeon).", "HSE06 single point, 4 runs (168 atoms): 721 to 1,553 s each on 16 vCPUs (AMD EPYC, Intel Xeon)."]}